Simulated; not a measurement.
{"property": "adsorption energy", "adsorbate": "GeH4", "adsorbate_name": "germane", "adsorbate_formula": "H4Ge", "surface": "bare rutile TiO₂(110)", "series": ["Adsorption of the hydrides of Ge, As, Se and Br on bare rutile TiO₂(110), changing the element", "Adsorption of the compounds MH4 on bare rutile TiO₂(110), changing the central atom M", "Adsorption of GeH4 on rutile TiO₂(110), changing how the surface is ended"], "definition": "The energy of the slab with one adsorbate, less those of the relaxed clean slab and the free adsorbate, so that a negative one means binding. It has no zero-point, thermal or spin–orbit term.", "method": "Plane-wave PAW DFT, with a dipole correction and Gaussian smearing of 0.01 eV, extrapolated to none. r²SCAN+rVV10 relaxed the slabs at a cutoff of 570 eV with a shifted 2×2 mesh. rev-vdW-DF2, RPBE-D3, HSE06-D3 and ωB97M-V are self-consistent single points on those structures, at 510 eV (570 for ωB97M-V). D3 is the dftd3 library's, with zero damping for RPBE and Becke–Johnson damping for HSE06. The free adsorbate is in a box, at Γ. The DFT code's cutoffs are the middle of a smooth edge, and its single points have its search for lower electronic states. The slab's runs have no spin, and that with the adsorbate was tested for a magnetic state.", "slab": "The slab was cut from the bulk crystal, with 3 trilayers, of which the lowest is held. Its back has split water, which stands in for the crystal below. Its cell has 78 O, 12 H and 36 Ti, and one adsorbate on one side, which is 0.87 per nm².", "search": "The learned potential PET-MAD with D3 proposed poses from 80 starts and 48 further moves, and a second search proposed other sites for a product. DFT took a few steps in 10 trials, and went on to relax 5. The search was for the whole molecule, and didn't look for its reactions, whose products may lie much lower. Starts were put in contact, so a barrier may lie between the gas and a structure here.", "known_errors": "Against 25 measured energies of small molecules on bare MgO, TiO₂ and ZnO, r²SCAN+rVV10 passed our check. It missed them by 0.12 eV on average (20% of their mean), always binding too strongly, and changes between like cases by 0.08 eV (23%). The other methods' errors in the energies were 9% in rev-vdW-DF2, 17% in RPBE-D3, 24% in HSE06-D3 and 19% in ωB97M-V. None of those adsorbates had Ge, so this case counts as unchecked. In 76 adsorptions of molecules on silicon and, less often, its oxide and nitride, mostly weak ones, the mean differences from our values corrected to CCSD(T) were 8% (0.05 eV) for r²SCAN+rVV10, 10% for rev-vdW-DF2, 12% for ωB97M-V, 15% for RPBE-D3 and 17% for HSE06-D3. In 70 random cases, two searches that were at least as thorough as this one differed by over 0.05 eV in five (by up to 1.2 eV, or about 50%), and in a sixth only one of them found a minimum with the molecule whole. So a lower structure is missed in a few per cent or more. In 25 cases, 1.3 to 2 times the area moved the energy by 0.02 eV on average (1%), and 0.19 at most. In 27 cases on nine crystalline faces, a slab half as thick again moved it by 0.01 eV on average (1%) and 0.08 at most, but on rutile TiO₂(110) the thickness moved it by up to 0.3 eV (12%).", "notes": ["Binding on this face swings with the number of layers. On the bare slab, split water is bound about 0.1 eV (8%) more strongly than the mean for six and seven layers, and NH₃ within 2% of it. The slab's highest filled level lies in its lower half, about 0.3 eV inside the upper half's gap."], "doubts": ["Some of these results are doubtful; see the notes after them."], "adsorption_energy_eV": {"r²SCAN+rVV10": -0.48, "rev-vdW-DF2": -0.39, "RPBE-D3": -0.47, "HSE06-D3": -0.58, "ωB97M-V": -0.51}, "agreement": "The 5 functionals agree on the sign. They span 0.19 eV, or 40% of r²SCAN+rVV10's value.", "lower_product_from_another_start": {"about": "So in r²SCAN+rVV10 the whole adsorbate is at best metastable. The barrier to this wasn't calculated and may be high, and other products may lie lower.", "mesh": "This state may have a partly filled band, so it and the clean slab also had single points with a shifted 4×4 mesh. Those move its energy in r²SCAN+rVV10 only by 0.01 eV (2% of the first value), and the first mesh's values are kept.", "binding": "It is split into GeH3 (bonded to the surface's O) and H (bonded to the surface's O). Within the adsorbate 1 Ge–H bond opened.", "energy_from_the_same_zero_eV": {"r²SCAN+rVV10": -0.78, "rev-vdW-DF2": -0.74, "RPBE-D3": -0.68, "HSE06-D3": -0.43, "ωB97M-V": null}, "why_null": {"ωB97M-V": "This state may have a partly filled band, which a hybrid with full exchange at long range doesn't suit."}}, "in_r²SCAN+rVV10": {"geometry": {"about": "A bond here is a distance within 0.4 Å of the sum of two covalent radii, or 0.3 Å with H, and a partial one within about 0.7 Å.", "binding": "Its H is near enough to the surface's Ti for a long or partial bond.", "bonds_to_the_surface": {"adsorbate H (which had bonds to 1 Ge) to surface Ti (which had bonds to 5 O)": {"ang": [2.41], "bond_index_ICOBI": [0.05]}}, "height_of_its_lowest_Ge_over_the_outermost_O_ang": 1.84, "its_most_changed_bonds_free_and_adsorbed_ang": {"Ge–H": [[1.519, 1.537], [1.52, 1.538], [1.519, 1.512], [1.519, 1.517]]}, "largest_move_in_the_slab_but_for_H_ang": {"O": 0.08}, "shortest_distance_to_its_periodic_images_ang": 9.04}, "parts_of_the_energy_eV": {"straining_the_slab": 0.03, "straining_the_adsorbate": 0.01, "joining_the_two_in_those_shapes": -0.52}, "rVV10's_term_within_the_whole_eV": -0.22, "bader_charges_e": {"net_on_the_adsorbate's_atoms": 0.06, "at_its_closest_bonds_before_and_after": {"adsorbate H (which had bonds to 1 Ge)": [-0.33, -0.37], "surface Ti (which had bonds to 5 O)": [2.33, 2.32]}}, "dipole_of_the_free_adsorbate_debye": 0.0, "shift_of_the_vacuum_level_on_adsorption_eV": -0.44, "vibrations": {"about": "Harmonic and unscaled. The slab is fixed. Modes against the surface are rough, and those under 100 cm⁻¹ aren't listed.", "free_per_cm": [2177, 2176, 2176, 2163, 942, 941, 822, 820, 820], "adsorbed_per_cm": [2216, 2184, 2075, 2066, 938, 920, 839, 820, 801, 403, 216, 175], "change_of_zero_point_energy_on_adsorption_eV": 0.05}, "structure": {"about": "In Å, from the slab's nearest atom, with z along the outward normal.", "cell_ang": [[10.972, 0.0, 0.0], [3.312, 10.46, 0.0], [0.0, 0.0, 27.0]], "adsorbate": ["Ge -1.30 -0.69 3.26", "H -0.72 -1.45 4.44", "H -2.15 0.49 3.67", "H -2.13 -1.66 2.42", "H -0.13 -0.19 2.40"], "nearest_atoms_of_the_slab": ["Ti 0.00 0.00 0.00", "Ti -2.38 -1.74 0.00", "O -0.46 -1.87 0.23", "O -1.91 0.12 0.26", "O 1.92 -0.11 0.29", "O -2.86 -3.60 0.29", "O 0.48 1.86 0.30", "O -4.30 -1.63 0.31", "O -1.91 2.60 1.42", "O -4.28 0.87 1.42", "O 1.90 -2.60 1.42", "O -0.47 -4.34 1.42", "Ti -3.11 1.75 0.35"]}}, "orbital_levels_from_the_vacuum_eV": {"about": "A thin slab's edges differ from a thick crystal's, and may be those of either face. An empty level within 1.2 eV of the vacuum is left out.", "r²SCAN+rVV10": {"clean_slab_over_the_whole_zone": {"highest_filled": -7.53, "lowest_empty": -5.3}, "free_adsorbate": {"highest_filled": -8.66}, "clean_slab_on_the_mesh": {"highest_filled": -7.59, "lowest_empty": -5.22}, "with_the_adsorbate_on_the_mesh": {"highest_filled": -7.15, "lowest_empty": -4.78, "shares_of_those_on_the_adsorbate": [0.0, 0.0]}}, "HSE06": {"clean_slab_over_the_whole_zone": {"highest_filled": -8.26, "lowest_empty": -4.88}, "free_adsorbate": {"highest_filled": -9.25}, "clean_slab_on_the_mesh": {"highest_filled": -8.33, "lowest_empty": -4.82}, "with_the_adsorbate_on_the_mesh": {"highest_filled": -7.89, "lowest_empty": -4.38, "shares_of_those_on_the_adsorbate": [0.0, 0.0]}}}, "notes_on_the_results": {"doubts": ["In the product from another start the highest filled level lies on the slab, and in HSE06 is 3.4 eV above that of the clean one, when both are counted from the vacuum on the slab's far side. That is close to the clean one's gap on the relaxations' mesh (3.5 eV), given that a transfer of charge also shifts the bands. So electrons have probably gone into the slab's conduction band. That energy may then depend more than usual on the coverage and the functional, and a self-trapped state, which could be lower, wasn't searched for."]}, "runs_below": "They are those on the slab with its adsorbate, and any that ran out of memory. The references' had like inputs, and are left out with their warnings. The first steps were stopped after six on purpose, which the DFT code can call a failure.", "run_times": ["search for poses with the learned potential PET-MAD-S 1.6.0 and D3 (131 atoms): 1,174 s on 16 vCPUs (AMD EPYC).", "r²SCAN+rVV10 first steps from several poses in the DFT code, 3 runs (131 atoms): 623 to 1,063 s each on 8 vCPUs (AMD EPYC, Intel Xeon).", "r²SCAN+rVV10 relaxation, 6 runs (131 atoms): 309 to 2,338 s each on 8 vCPUs (AMD EPYC, Intel Xeon).", "relaxations with a learned potential, and not DFT (131 atoms): 23 s on one shared H100.", "r²SCAN+rVV10 forces at displaced structures, for vibrations, in the DFT code (131 atoms): 2,396 s on 8 vCPUs (AMD EPYC).", "r²SCAN+rVV10 single point, 3 runs (131 atoms): 364 to 3,279 s each on 16 vCPUs (AMD EPYC, Intel Xeon).", "rev-vdW-DF2 and RPBE single points (131 atoms): 194 s on 8 vCPUs (Intel Xeon).", "run in the DFT code that needed more memory, 2 runs: 551 to 1,551 s each on 8 vCPUs (AMD EPYC).", "HSE06 single point (131 atoms): 707 s on 16 vCPUs (AMD EPYC).", "ωB97M-V single point (131 atoms): 2,717 s on 16 vCPUs (AMD EPYC).", "rev-vdW-DF2 and RPBE single points (131 atoms): 680 s on 16 vCPUs (AMD EPYC).", "run in the DFT code that needed more memory, 2 runs: 1,952 to 8,882 s each on 16 vCPUs (Intel Xeon).", "HSE06 single point (131 atoms): 15,632 s on 32 vCPUs (Intel Xeon).", "ωB97M-V single point (131 atoms): 27,995 s on 60 vCPUs (AMD EPYC).", "r²SCAN+rVV10 single point (131 atoms): 1,541 s on 32 vCPUs (Intel Xeon)."]}